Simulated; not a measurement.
{"formula": "SrEuAg2S2F2", "space_group": "P4mm", "property": "electric field gradients and quadrupole couplings", "method": {"name": "r²SCAN", "program": "dft", "known_error": "In our tests on 74 crystals, none a known magnet or with a U, 83 quadrupole couplings lay typically 10% from the measured ones, but small ones can be far off, and in four salts with nearly degenerate d orbitals Fe's Mössbauer splittings were mostly 1.6 to 3 times too large."}, "notes": ["The gradients are for atoms at rest. Vzz is the tensor's principal value of largest size. A coupling is the size of eQVzz/h, for the isotope's tabulated quadrupole moment Q (Stone, IAEA, INDC(NDS)-0833, 2021). A site's number counts its element's sites in the structure's order.", "Spin–orbit coupling is left out, which can move the gradients at and beside Eu. In our tests it moved some heavy elements' by next to nothing, and Bi's in Bi₂Se₃ by over half.", "We haven't compared a gradient at Eu with measurement, so the known error doesn't cover it.", "The gradients are those of the magnetic state, whose order, uneven filling of the orbitals or slight distortion can give a site a gradient or an asymmetry that the structure's symmetry forbids. Where it makes a site's atoms differ, the largest is given. An NQR line leaves out the hyperfine field of that order, which would split it.", "The remaining notes are on the crystal's structure and ground state.", "r²SCAN can make the volume of a compound of divalent Eu 5% too small.", "r²SCAN can choose the wrong magnetic order in a metal."], "caution": "Some of these results are doubtful; see the notes after them.", "structure": {"cell": {"a": 4.041, "c": 9.114}, "sites": [["Ag", "2c", 0.5, 0, 0], ["Sr", "1a", 0, 0, 0.3468], ["Eu", "1b", 0.5, 0.5, 0.6622], ["S", "1a", 0, 0, 0.8026], ["S", "1b", 0.5, 0.5, 0.1966], ["F", "2c", 0.5, 0, 0.5049]], "relaxed_in": "r²SCAN", "starting_structure": "a calculated one from the Open Quantum Materials Database"}, "values": {"sites": {"Ag": {"Vzz_1e21_V_per_m2": -1.54, "asymmetry": 0.39}, "Sr": {"Vzz_1e21_V_per_m2": 1.96, "asymmetry": 0.0, "isotope": "87Sr", "quadrupole_coupling_size_MHz": 14.5, "highest_NQR_line_MHz": 2.41}, "Eu": {"Vzz_1e21_V_per_m2": 5.55, "asymmetry": 0.0, "isotope": "151Eu", "quadrupole_coupling_size_MHz": 121, "highest_NQR_line_MHz": 36.3}, "S1": {"Vzz_1e21_V_per_m2": 3.51, "asymmetry": 0.0, "Vzz_axis": "along c", "isotope": "33S", "quadrupole_coupling_size_MHz": 5.89, "highest_NQR_line_MHz": 2.95}, "S2": {"Vzz_1e21_V_per_m2": 3.86, "asymmetry": 0.0, "Vzz_axis": "along c", "isotope": "33S", "quadrupole_coupling_size_MHz": 6.48, "highest_NQR_line_MHz": 3.24}, "F": {"Vzz_1e21_V_per_m2": -0.93, "asymmetry": 0.5}}}, "ground_state": {"method": "r²SCAN", "program": "dft", "energy_above_hull_meV_per_atom": 31, "magnetic_order": "ferromagnetic", "kind_of_order_is_decided_in_this_method": false}, "notes_on_the_results": {"notes": ["By Löwdin's projections, S1's p orbital along the axis of Vzz holds 1.59 electrons, and the two across it 1.64 each on average; S2's p orbital along the axis of Vzz holds 1.59 electrons, and the two across it 1.66 each on average. These counts move charge from anions to cations, so they compare only between sites with like neighbours, and to about 0.03 electron. In our tests an imbalance of under 0.2 electron followed the gradient poorly.", "At Ag, Sr, Eu and F, a coarser mesh of k-points may change the gradient by up to a quarter, or by 0.04 × 10²¹ V/m² where it is small.", "The remaining notes are on the crystal's structure and ground state.", "The magnetic order is undecided, since the lowest states are too close to rank with confidence.", "r²SCAN puts europium's filled 4f states too high, which often closes a gap, and then makes its magnetic order unreliable. In that functional the crystal's electrons nearly fill whole bands, so the real one may well be a semiconductor."]}, "run_times": {"this_property": ["r²SCAN single point with electric field gradients, 2 runs (8 atoms, spin-polarised): 72 s (1,210 k-points) and 1.9 min (2,700 k-points) on 16 vCPUs (Intel Xeon).", "r²SCAN single point (8 atoms, 576 k-points, spin-polarised): 2.8 min on 4 vCPUs (Intel Xeon).", "Together these used 61 vCPU-minutes."]}}